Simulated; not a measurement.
{"formula": "CrMoO4F", "space_group": "P4/nmm", "property": "magnetic ground state among collinear orders", "method": {"name": "r²SCAN+U (U = 1 eV on Cr and 2.7 eV on Mo)", "program": "dft", "known_error": "On oxides and halides with a U in our tests, it told rightly whether a magnet has a net moment or is an antiferromagnet in 158 of 184, missed measured ordered moments by 0.3 μB on average, and gave an order to 10 of 11 that really have none. Its competing phases and elements may have used one too. Put on one zero, their energies agreed within 0.13 meV per atom in nine of ten, but about one magnetic run in fifty ended in another state."}, "notes": ["The moments are spins alone, and a site's is that within a sphere whose radius is about 0.4 of its atom's shortest bond.", "In our tests on oxides, the gap in r²SCAN with a U missed measured ones by 0.5 eV on average, and was about as often too wide as too narrow."], "caution": "Some of these results are doubtful; see the notes after them.", "structure": {"origin_choice": 2, "cell": {"a": 6.824, "c": 3.941}, "sites": [["Cr", "2c", 0.25, 0.25, 0.252], ["Mo", "2a", 0.75, 0.25, 0], ["O", "8i", 0.25, 0.5352, 0.2492], ["F", "2c", 0.25, 0.25, 0.7513]], "relaxed_in": "r²SCAN+U (U = 1 eV on Cr and 2.7 eV on Mo)", "starting_structure": "a calculated one from the Open Quantum Materials Database"}, "values": {"magnetic_order": "antiferromagnetic", "kind_of_order_is_decided_in_this_method": true, "net_moment_μB_per_formula_unit": 0.0, "site_moments_μB": {"Cr": [2.38, -2.38]}, "list_of_orders": [{"order": "the ground state's order (spins opposed in all of the Cr–Cr pairs at 3.95 Å, half at 5.21 Å and all at 6.82 Å)", "energy_meV_per_magnetic_atom": -19.6}, {"order": "spins opposed in all of the Cr–Cr pairs at 3.95 Å, half at 5.21 Å and half at 6.82 Å", "energy_meV_per_magnetic_atom": -17.3}, {"order": "spins opposed in all of the Cr–Cr pairs at 3.95 Å, half at 5.21 Å and none at 6.82 Å", "energy_meV_per_magnetic_atom": -16.6}, {"order": "spins opposed in none of the Cr–Cr pairs at 3.95 Å, half at 5.21 Å and all at 6.82 Å", "energy_meV_per_magnetic_atom": -7.3}, {"order": "parallel spins", "energy_meV_per_magnetic_atom": 0}]}, "ground_state": {"method": "r²SCAN+U", "program": "dft", "energy_above_hull_meV_per_atom": 21}, "notes_on_the_results": {"notes": ["By their coarse meshes of k-points, the list's energies can be several meV off.", "Spins are opposed in all of the Cr–Cr pairs at 3.94 Å and in half at 5.21 Å. The spins form (111) layers 1.5 Å apart, two up and two down. The pairs that F bridges at over 140° are Cr–F–Cr at 3.94 Å (180°), all opposed.", "This is the lowest state found from nine collinear starts. The list's distances and energies, per Cr, are from rougher runs with fewer k-points, on the structure relaxed from parallel spins. With the two compared states relaxed and with the full k-points, this state lies 19.8 meV per Cr below parallel spins. The list leaves out further states, from −4.9 up."]}}